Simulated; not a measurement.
{"formula": "C30H24N4", "space_group": "P-1", "property": "Bader charges", "method": {"name": "r²SCAN+rVV10, with Bader's analysis of the density", "program": "our DFT code", "known_error": "In our tests on over 100 crystals, our DFT code's and VASP's mean charges of an element differed by 0.01 e in the median, and by about 0.3 e at most, in perchlorates, where our DFT code's match a calculation with all the electrons."}, "notes": ["Sites are numbered by element in the order of the structure's list, and are given only where an element's atoms differ by 0.05 e or more.", "A Bader charge is not an oxidation state: in a salt it's usually smaller, and in an alloy it also counts how the atoms share the space.", "Our own script averages the atoms' charges, and gives any maximum of the density on a bond between two like atoms of a non-metal or metalloid to those atoms.", "The remaining notes are on the crystal's structure and ground state.", "In a crystal of molecules, the gap in r²SCAN+rVV10 was typically 35 to 45% narrower than by G₀W₀ in our tests."], "structure": {"cell": {"a": 5.852, "b": 7.015, "c": 13.708, "alpha": 88.73, "beta": 72.75, "gamma": 84.86}, "sites": [["C", "2i", 0.0048, 0.4626, 0.0469], ["C", "2i", 0.0275, 0.9764, 0.2285], ["C", "2i", 0.1048, 0.5135, 0.7199], ["C", "2i", 0.0583, 0.9215, 0.1282], ["C", "2i", 0.1513, 0.5903, 0.6227], ["C", "2i", 0.2187, 0.3442, 0.0322], ["C", "2i", 0.2609, 0.5371, 0.7774], ["C", "2i", 0.2676, 0.8148, 0.0759], ["C", "2i", 0.3524, 0.6917, 0.5805], ["C", "2i", 0.3379, 0.3495, 0.9279], ["C", "2i", 0.3924, 0.7784, 0.4767], ["C", "2i", 0.4636, 0.6356, 0.7366], ["C", "2i", 0.3967, 0.8341, 0.225], ["C", "2i", 0.5084, 0.7117, 0.6387], ["C", "2i", 0.4423, 0.7634, 0.1253], ["H", "2i", 0.0285, 0.5715, 0.5785], ["H", "2i", 0.0813, 0.0398, 0.9077], ["H", "2i", 0.0514, 0.5653, 0.2481], ["H", "2i", 0.1363, 0.9425, 0.7279], ["H", "2i", 0.2585, 0.8982, 0.4776], ["H", "2i", 0.2788, 0.2559, 0.0867], ["H", "2i", 0.3735, 0.6739, 0.4224], ["H", "2i", 0.2954, 0.7667, -0.0016], ["H", "2i", 0.3364, 0.207, 0.3906], ["H", "2i", 0.4682, 0.1924, 0.7353], ["H", "2i", 0.4165, 0.344, 0.2183], ["H", "2i", 0.5705, 0.8299, 0.4478], ["N", "2i", 0.2005, 0.469, 0.8795], ["N", "2i", 0.1954, 0.9367, 0.2759]], "relaxed_in": "r²SCAN+rVV10", "starting_structure": "a measured one from the Crystallography Open Database"}, "values": {"mean_charges_e": {"C": 0.13, "H": 0.06, "N": -1.32}, "charges_of_unlike_sites_e": {"C1": 0.4, "C2": 0.54, "C3": -0.03, "C4": -0.04, "C5": -0.03, "C6": 0.0, "C7": 0.35, "C8": -0.03, "C9": 0.0, "C10": 0.37, "C11": -0.01, "C12": -0.03, "C13": 0.56, "C14": -0.05, "C15": -0.01, "H1": 0.04, "H2": 0.06, "H3": 0.07, "H4": 0.07, "H5": 0.04, "H6": 0.07, "H7": 0.03, "H8": 0.06, "H9": 0.07, "H10": 0.06, "H11": 0.06, "H12": 0.02, "N1": -1.35, "N2": -1.29}, "mean_basin_volumes_Å3": {"C": 10.2, "H": 6.6, "N": 14.3}}, "ground_state": {"method": "r²SCAN+rVV10", "program": "our DFT code", "energy_above_hull_meV_per_atom": 194, "magnetic_order": "none"}, "notes_on_the_results": {"notes": ["The basins leave out 3% of the cell, where the density is under 0.001 electrons per bohr³.", "The remaining notes are on the crystal's structure and ground state.", "Its volume ends 7% smaller than in the measured structure from which it began. The calculation leaves out thermal and zero-point expansion."]}, "run_times": {"this_property": ["Our DFT code, r²SCAN+rVV10 single point with Bader charges (58 atoms, 80 k-points): 51 s on 16 vCPUs (Intel Xeon)."]}}